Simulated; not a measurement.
{"formula": "K4Y3PuSe8", "space_group": "R-3m", "property": "Bader charges", "method": {"name": "r²SCAN+rVV10, with Bader's analysis of the density", "program": "our DFT code", "known_error": "In our tests on over 100 crystals, our DFT code's and VASP's mean charges of an element differed by 0.01 e in the median, and by about 0.3 e at most, in perchlorates, where our DFT code's match a calculation with all the electrons."}, "notes": ["A Bader charge is not an oxidation state: in a salt it's usually smaller, and in an alloy it also counts how the atoms share the space.", "Our own script averages the atoms' charges, and gives any maximum of the density on a bond between two like atoms of a non-metal or metalloid to those atoms.", "The values leave out spin–orbit coupling.", "The remaining notes are on the crystal's structure and ground state.", "A partly filled 5f shell has several states in r²SCAN, and a calculation can end in one that is up to 0.1 eV per atom above the lowest, with another gap and another ranking of the magnetic orders.", "r²SCAN puts the filled 5f levels of plutonium too high and the empty ones too low, so the real gap may be much wider than r²SCAN's.", "With spin–orbit coupling a gap in r²SCAN+rVV10 is usually too narrow, so it needn't be nearer the real one than the gap without.", "r²SCAN+rVV10 can choose the wrong magnetic order, or give one to a crystal that really has none."], "caution": "The crystal's structure or ground state is in some doubt; see the notes after the results.", "structure": {"cell": {"a": 8.417, "c": 22.627}, "sites": [["K", "3a", 0, 0, 0], ["K", "9e", 0.5, 0, 0], ["Y", "9d", 0.5, 0, 0.5], ["Pu", "3b", 0, 0, 0.5], ["Se", "6c", 0, 0, 0.236], ["Se", "18h", 0.1642, 0.8358, 0.0971]], "relaxed_in": "r²SCAN+rVV10", "starting_structure": "a calculated one from the Alexandria database"}, "values": {"mean_charges_e": {"K": 0.8, "Y": 1.98, "Pu": 1.74, "Se": -1.36}, "mean_basin_volumes_Å3": {"K": 21.2, "Y": 15.4, "Pu": 21.5, "Se": 38.8}}, "ground_state": {"method": "r²SCAN+rVV10", "program": "our DFT code", "energy_above_hull_meV_per_atom": 1, "magnetic_order": "ferromagnetic", "kind_of_order_is_decided_in_this_method": false}, "notes_on_the_results": {"notes": ["The remaining notes are on the crystal's structure and ground state.", "The ground state's moments on plutonium are the spins alone, without the orbital moments that spin–orbit coupling brings. The real moments on plutonium, and their order, may be quite different, or they may vanish.", "The magnetic order is undecided, since the lowest states are too close to rank with confidence."]}, "run_times": {"this_property": ["Our DFT code, r²SCAN+rVV10 single point with Bader charges (16 atoms, 100 k-points, spin-polarised): 1.8 min on 16 vCPUs (Intel Xeon)."]}}